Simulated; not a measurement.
{"formula": "Ni2Rh2IrPt2", "space_group": "C2/m", "property": "plasma frequency and Fermi velocity", "method": {"name": "r²SCAN", "program": "The DFT code and BoltzTraP2 26.3.1", "known_error": "In our tests on 28 metals, its plasma frequencies missed the measured ones by 13% in the median and were mostly too high, most of all in the magnets Fe and FeSn, at 1.7 and 2.6 times the measured."}, "notes": ["BoltzTraP2 interpolated the bands from 13741 irreducible k-points. The sums over the Fermi surface are at 300 K, without spin–orbit coupling. The plasma frequency is Drude's, unscreened. All electrons are taken to have one mean free path λ, which isn't calculated. Correlations that make electrons heavier are left out.", "These are the figures of the magnetic order that is given, and can change much with that order.", "The remaining notes are on the crystal's structure and ground state.", "r²SCAN can give a metal moments that are too large, or that the real one lacks, and can choose the wrong order."], "values": {"plasma_frequency_eV": 4.41, "rms_fermi_velocity_1e5_m_per_s": 2.85, "resistivity_times_mean_free_path_1e-16_ohm_m2": 8.25, "lowest_plasma_frequency_eV": 3.84, "highest_plasma_frequency_eV": 4.71, "resistivity_times_mean_free_path_along_best_axis_1e-16_ohm_m2": 7.24, "resistivity_times_mean_free_path_along_worst_axis_1e-16_ohm_m2": 10.7, "spin_polarisation_of_current_percent": -36}, "structure": {"cell": {"a": 8.473, "b": 3.762, "c": 6.009, "beta": 97.55}, "sites": [["Ni", "4i", 0.2839, 0, 0.8683], ["Rh", "4i", 0.4297, 0, 0.2759], ["Ir", "2a", 0, 0, 0], ["Pt", "4i", 0.1456, 0, 0.4174]], "relaxed_in": "r²SCAN", "starting_structure": "a calculated one from the Alexandria database"}, "ground_state": {"method": "r²SCAN", "program": "dft", "energy_above_hull_meV_per_atom": 80, "magnetic_order": "ferromagnetic"}, "notes_on_the_results": {"notes": ["The plasma frequency is 4.71 eV along b, 4.64 at 5° from a and 3.84 at 5° from the normal to the ab plane, with a root mean square of 4.41.", "The resistivity times λ is 7.24 × 10⁻¹⁶ Ω m² along b, 7.55 at 8° from a and 10.7 at 8° from the normal to the ab plane, with a harmonic mean of 8.25.", "The mean plasma frequency is 2.49 eV for the majority spin and 3.64 eV for the minority spin, which add in squares. In these sums the two spins have 0.58 and 0.66 states per eV and atom, with root-mean-square velocities of 2.35 and 3.24 × 10⁵ m/s. With one relaxation time, the current's spin polarisation is 36%, in favour of the minority spin."]}, "run_times": {"this_property": ["r²SCAN single point with band energies, 44 runs (7 atoms, 960 k-points, spin-polarised): from 23 s (bands at 218 k-points) to 82 s (bands at 503 k-points) on 16 vCPUs, summing to 24 min.", "BoltzTraP2, band interpolation and Boltzmann transport, 3 runs (7 atoms, 16 bands): from 8 s (218 irreducible k-points) to 20 s (1,640 irreducible k-points) on 4 vCPUs (Intel Xeon), summing to 40 s.", "BoltzTraP2, band interpolation and Boltzmann transport, 2 runs (7 atoms, 16 bands): 65 s (4,531 irreducible k-points) and 9.6 min (13,741 irreducible k-points) on 32 vCPUs (AMD EPYC).", "Together these used 12 vCPU-hours."]}}